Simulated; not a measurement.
{"formula": "La5YAg4", "space_group": "P4/mmm", "property": "relaxed structure and formation energy", "method": {"name": "r²SCAN", "program": "dft", "known_error": "On alloys and other crystals with few anions or none in our tests, it missed measured formation enthalpies by 0.05 eV per atom and volumes by 1.5% on average. Its competing phases and elements may have used any of our builds. Put on one zero, their energies agreed within 0.13 meV per atom in nine of ten, but about one magnetic run in fifty ended in another state."}, "notes": ["A learned potential took the relaxation's first steps, and DFT finished it. No distortion of lower symmetry was looked for, except any that an order of spins or orbitals brings, so the crystal may be unstable against one.", "The hull is built from a list of measured and predicted phases of these elements, in the same method. Most of those were relaxed by a learned potential and then loosely by DFT, which in a few left the potential's cell as it was.", "In our tests the cohesive energies of 22 transition metals missed by 0.4 eV per atom on average, and a compound carries its elements' errors in proportion.", "The states at the Fermi level are averaged over about 0.1 eV.", "A label such as La1 counts that element's sites, in the structure's order.", "The formation energy is relative to double hcp La, hcp Y (ferromagnetic in r²SCAN, unlike the real metal; the moments lower that metal by about 40 meV per Y atom) and fcc Ag.", "Our list of phases has no other structure of this formula, so none was compared.", "r²SCAN can give a metal moments that are too large, or that the real one lacks, and can choose the wrong order."], "values": {"formation_energy_eV_per_atom": -0.199, "energy_above_hull_meV_per_atom": 27, "cohesive_energy_eV_per_atom": 3.72, "band_gap_eV": 0.0, "states_at_fermi_level_per_eV_per_atom": 0.92, "unenhanced_sommerfeld_coefficient_mJ_per_K2_per_mol_of_atoms": 2.17, "density_g_per_cm3": 6.84, "volume_Å3_per_atom": 29.5, "magnetic_order": "antiferromagnetic", "kind_of_order_is_decided_in_this_method": true, "net_moment_μB_per_formula_unit": 0.0, "dimensions_of_bonding": 3, "is_polar": false, "nearest_neighbours_Å": {"La–Ag": 3.27, "La–Y": 3.68}, "neighbours": {"La1": "8 Ag at 3.30 Å and 6 La (2 at 3.81 and 4 at 3.82 Å)", "La2": "8 Ag (4 at 3.31 and 4 at 3.33 Å) and 6 La (2 at 3.81 and 4 at 3.82 Å)", "La3": "4 Ag at 3.27 Å, 4 Y at 3.68 Å and 5 La (1 at 3.81 and 4 at 3.82 Å)", "Y": "8 La at 3.68 Å and 4 Y at 3.82 Å", "Ag1": "8 La (4 at 3.30 and 4 at 3.31 Å) and 6 Ag (1 at 3.79, 4 at 3.82 and 1 at 3.87 Å)", "Ag2": "8 La (4 at 3.27 and 4 at 3.33 Å)"}, "lowest_mixture_of_other_formulas": [{"formula": "La2Ag", "space_group": "Pnma", "share_of_atoms": 0.6, "formation_energy_eV_per_atom": -0.181, "structure_is_by_analogy": true}, {"formula": "YAg", "space_group": "Pm-3m", "share_of_atoms": 0.2, "formation_energy_eV_per_atom": -0.323, "structure_is_from": "the Materials Project"}, {"formula": "LaAg", "space_group": "Pnma", "share_of_atoms": 0.2, "formation_energy_eV_per_atom": -0.268, "structure_is_by_analogy": true}], "energy_above_that_mixture_meV_per_atom": 27}, "structure": {"cell": {"a": 3.817, "c": 20.246}, "sites": [["La", "1a", 0, 0, 0], ["La", "2g", 0, 0, 0.1881], ["La", "2g", 0, 0, 0.3763], ["Y", "1d", 0.5, 0.5, 0.5], ["Ag", "2h", 0.5, 0.5, 0.0935], ["Ag", "2h", 0.5, 0.5, 0.2848]], "relaxed_in": "r²SCAN", "before_relaxation": {"source": "a calculated one from the Alexandria database", "space_group": "P4/mmm", "cell": {"a": 3.804, "c": 20.366}, "sites": [["La", "1a", 0, 0, 0], ["La", "2g", 0, 0, 0.1904], ["La", "2g", 0, 0, 0.3782], ["Y", "1d", 0.5, 0.5, 0.5], ["Ag", "2h", 0.5, 0.5, 0.0944], ["Ag", "2h", 0.5, 0.5, 0.2862]]}}, "run_times": {"relaxation_and_ground_state": ["The learned potential PET-MAD, first guess at the structure, which DFT may not use (10 atoms): 14 s on 4 vCPUs (Intel Xeon).", "r²SCAN single point, 8 runs (10 atoms): from 14 s (128 k-points, light settings) to 64 s (128 k-points, spin-polarised, light settings) on 4 vCPUs (AMD EPYC), summing to 5.8 min.", "r²SCAN single point, 9 runs (spin-polarised): from 23 s (10 atoms, 324 k-points) to 1.8 min (20 atoms, 98 k-points, light settings) on 16 vCPUs, summing to 8.1 min.", "r²SCAN relaxation, 2 runs (10 atoms, 128 k-points, spin-polarised): 40 s (5 steps) and 54 s (9 steps) on 16 vCPUs (AMD EPYC).", "r²SCAN single point, 3 runs (20 atoms, spin-polarised, light settings): from 54 s (64 k-points) to 76 s (81 k-points) on 16 vCPUs (AMD EPYC), summing to 3.1 min.", "r²SCAN single point with band energies (10 atoms, 324 k-points, bands at 96 k-points, spin-polarised): 62 s on 16 vCPUs (AMD EPYC).", "Together these used 4.1 vCPU-hours."]}}